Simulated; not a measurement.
{"formula": "PuMoF6", "space_group": "C2/m", "property": "refractive index and optical absorption", "method": {"name": "r²SCAN+U by independent particles, moved to HSE06's gap, without excitons, local fields, phonons or spin–orbit coupling", "program": "dft", "known_error": "We have no test on magnets, and in our tests on 54 other crystals with direct gaps over 1.2 eV, it missed the refractive index measured below the gap by 3% on average."}, "notes": ["Spin–orbit coupling, which is left out, splits a partly filled f shell, and may change the gap and this spectrum markedly.", "The onsets share the error of HSE06's gap. We have no test on such magnets, and in our tests on four magnetic dioxides of actinides HSE06 missed the measured gap by 0.3 eV on average.", "Coordinates of k are in the reciprocal axes of the conventional cell.", "The remaining notes are on the crystal's structure and ground state.", "A partly filled 5f shell has several states in r²SCAN, and a calculation can end in one that is up to 0.1 eV per atom above the lowest, with another gap and another ranking of the magnetic orders.", "r²SCAN puts the filled 5f levels of plutonium too high and the empty ones too low, so the real gap may be much wider than r²SCAN's, as it was by 1.5 to 2 eV in our tests of three dioxides.", "With spin–orbit coupling a gap in r²SCAN+U is usually too narrow, so it needn't be nearer the real one than the gap without.", "r²SCAN+U can choose the wrong magnetic order, or give one to a crystal that really has none."], "caution": "Some of these results are doubtful; see the notes after them.", "structure": {"cell": {"a": 6.657, "b": 6.202, "c": 5.708, "beta": 109.11}, "sites": [["Pu", "2a", 0, 0, 0], ["Mo", "2d", 0, 0.5, 0.5], ["F", "4i", 0.1812, 0, 0.4371], ["F", "8j", 0.1069, 0.2944, 0.8032]], "relaxed_in": "r²SCAN+U (U = 2.7 eV on Mo)", "starting_structure": "a calculated one from the Alexandria database"}, "values": {"refractive_index_at_long_wavelengths": 1.62, "electronic_permittivity": 2.63, "refractive_index_at_589_nm": 1.64, "refractive_index_at_589_nm_by_polarisation": {"at 25° from a": 1.61, "along b": 1.63, "at 44° from c": 1.67}, "birefringence_at_long_wavelengths": 0.05, "birefringence_at_589_nm": 0.052, "abbe_number": 59, "onset_of_direct_absorption_at_1_per_μm_eV": 3.7, "onset_above_band_gap_eV": 0.44, "onset_of_direct_absorption_at_10_per_μm_eV": 5.34, "direct_absorption_at_589_nm_per_μm": 0, "efficiency_of_an_ideal_solar_cell_0.5_μm_thick_by_direct_absorption_percent": 0.6}, "ground_state": {"method": "r²SCAN+U", "program": "dft", "energy_above_hull_meV_per_atom": 94, "magnetic_order": "ferromagnetic"}, "notes_on_the_results": {"notes": ["Every transition is moved up by 2.37 eV, which makes the least direct gap 3.32 eV, as in HSE06. The band gap in HSE06 is 3.26 eV, and without phonons nothing is absorbed between the two.", "The transition across r²SCAN+U's least direct gap, at the zone-boundary point k = (0, 0, 0.5), is forbidden or nearly so: its Kane energy 2|p|²/m is under 0.01 eV. No transition at that point up to 3.0 eV higher has a mean Kane energy of 1 eV.", "Direct absorption that is under 1 per μm, but can still matter in a thick piece, begins at the least direct gap of 3.32 eV.", "Some polarisation reaches 1 per μm at 3.63 eV, and each has done so by 4.56 eV. But they don't all reach it at once until 5.30 eV.", "Up to 10 eV, the mean ε₂, smoothed by 0.1 eV, has peaks of 0.54 at 5.4 eV, 0.86 at 7.0 eV and 0.68 at 8.8 eV.", "The shift exceeds the gap that it corrects, so the strength of the absorption near the edge is uncertain. Where that absorption is strong, the index is uncertain too, even at long wavelengths. In a magnet one shift for all transitions is crude, and those within an ion's own shell, which colour many such crystals, are missing. With Pu, spin–orbit coupling could lower the edge by anything from almost nothing to about 1.2 eV, and no value from this spectrum is corrected for that. If p, d or f levels of Pu form a band edge, spin–orbit coupling mixes them, which can brighten a weak or forbidden transition, though not one that parity forbids, and can shrink the spread between polarisations. r²SCAN+U misplaces the f levels of Pu, so the transitions from or to them are unreliable.", "The remaining notes are on the crystal's structure and ground state.", "Started from a learned potential's guess instead, DFT relaxes the crystal into another form, with space group P-1 and 16.46 Å³ per atom, which is 5 meV per atom lower.", "The ground state's moments on plutonium are the spins alone, without the orbital moments that spin–orbit coupling brings. The real moments on plutonium, and their order, may be quite different, or they may vanish."]}, "run_times": {"this_property": ["HSE06 single point with band energies, 2 runs (8 atoms, 75 k-points, bands at 5 k-points, spin-polarised): 2.1 to 2.3 min each on 16 vCPUs (Intel Xeon).", "PBEsol+U single point, 2 runs (8 atoms, 30 k-points, spin-polarised): 8 to 14 s each on 4 vCPUs (Intel Xeon).", "PBEsol+U search for the lowest filling of the orbitals (8 atoms, 30 k-points, spin-polarised, light settings): 27 s on 4 vCPUs (Intel Xeon).", "r²SCAN+U single point with independent-particle optics, 2 runs (8 atoms, 360 k-points, spin-polarised): 48 s (1 k-point for the optics, 28 empty bands) and 4.5 min (42 empty bands, k·p interpolation between the k-points) on 16 vCPUs (Intel Xeon).", "Together these used 2.6 vCPU-hours."]}}